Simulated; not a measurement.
{"formula": "Sr2Rh4SnBi3", "space_group": "P-4m2", "property": "electric field gradients and quadrupole couplings", "method": {"name": "r²SCAN", "program": "dft", "known_error": "In our tests on 74 crystals, none a known magnet or with a U, 83 quadrupole couplings lay typically 10% from the measured ones, but small ones can be far off, and in four salts with nearly degenerate d orbitals Fe's Mössbauer splittings were mostly 1.6 to 3 times too large."}, "notes": ["The gradients are for atoms at rest. Vzz is the tensor's principal value of largest size. A coupling is the size of eQVzz/h, for the isotope's tabulated quadrupole moment Q (Stone, IAEA, INDC(NDS)-0833, 2021, and for Bi arXiv:2503.19488). A site's number counts its element's sites in the structure's order. The gradients are calculated with harder PAW data than usual, which can change the gradients at elements other than Bi by about a tenth.", "Spin–orbit coupling is left out, which can move the gradients at and beside Sn and Bi. In our tests it moved some heavy elements' by next to nothing, and Bi's in Bi₂Se₃ by over half.", "The gradients are those of the magnetic state, whose order, uneven filling of the orbitals or slight distortion can give a site a gradient or an asymmetry that the structure's symmetry forbids. Where it makes a site's atoms differ, the largest is given. An NQR line leaves out the hyperfine field of that order, which would split it.", "The remaining notes are on the crystal's structure and ground state.", "The magnetic orders were compared without spin–orbit coupling, which is strong on Rh, and can change which is lowest."], "caution": "Some of these results are doubtful; see the notes after them.", "structure": {"cell": {"a": 4.638, "c": 10.94}, "sites": [["Sr", "2g", 0, 0.5, 0.2487], ["Rh", "1a", 0, 0, 0], ["Rh", "1b", 0.5, 0.5, 0], ["Rh", "2g", 0, 0.5, 0.6247], ["Sn", "1c", 0.5, 0.5, 0.5], ["Bi", "1d", 0, 0, 0.5], ["Bi", "2g", 0, 0.5, 0.8708]], "relaxed_in": "r²SCAN", "starting_structure": "a calculated one from the Alexandria database"}, "values": {"sites": {"Sr": {"Vzz_1e21_V_per_m2": -0.83, "asymmetry": 0.26, "isotope": "87Sr", "quadrupole_coupling_size_MHz": 6.14, "highest_NQR_line_MHz": 1.02}, "Rh1": {"Vzz_1e21_V_per_m2": -1.25, "asymmetry": 0.0}, "Rh2": {"Vzz_1e21_V_per_m2": -1.0, "asymmetry": 0.0}, "Rh3": {"Vzz_1e21_V_per_m2": 2.99, "asymmetry": 0.89}, "Sn": {"Vzz_1e21_V_per_m2": -13.3, "asymmetry": 0.0}, "Bi1": {"Vzz_1e21_V_per_m2": -33.6, "asymmetry": 0.0, "Vzz_axis": "along c", "isotope": "209Bi", "quadrupole_coupling_size_MHz": 343, "highest_NQR_line_MHz": 57.1}, "Bi2": {"Vzz_1e21_V_per_m2": -7.07, "asymmetry": 0.23, "Vzz_axis": "along c (towards a neighbouring Rh)", "isotope": "209Bi", "quadrupole_coupling_size_MHz": 72.2, "highest_NQR_line_MHz": 12.0}}}, "ground_state": {"method": "r²SCAN", "program": "dft", "energy_above_hull_meV_per_atom": 43, "magnetic_order": "ferromagnetic", "kind_of_order_is_decided_in_this_method": false}, "notes_on_the_results": {"notes": ["By Löwdin's projections, Bi1's p orbital along the axis of Vzz holds 1.21 electrons, and the two across it 1.01 each on average; Bi2's p orbital along the axis of Vzz holds 1.11 electrons, and the two across it 1.12 each on average. These counts move charge from anions to cations, so they compare only between sites with like neighbours, and to about 0.03 electron. In our tests such counts followed large changes of a gradient, but not always those of about 10%.", "At Sr, Rh1, Rh2, Rh3 and Sn, a coarser mesh of k-points may change the gradient by up to a quarter, or by 0.04 × 10²¹ V/m² where it is small.", "Where the asymmetry is near 1, Vzz's sign and axis say little.", "The remaining notes are on the crystal's structure and ground state.", "The magnetic order is undecided, since the lowest states are too close to rank with confidence. DFT often gives a metal weak moments that the real one lacks, so this one's may not be real."]}, "run_times": {"this_property": ["r²SCAN single point with electric field gradients, 2 runs (10 atoms, spin-polarised, 800 eV cutoff): 2.5 min (784 k-points) and 4.4 min (1,620 k-points) on 16 vCPUs (AMD EPYC).", "r²SCAN single point (10 atoms, 512 k-points, spin-polarised): 46 s on 16 vCPUs (AMD EPYC).", "Together these used 2.1 vCPU-hours."]}}